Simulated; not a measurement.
{"film": "amorphous InGaZnO₄ (cooled at 3 K/ps)", "defect": "an oxygen vacancy", "series": "Oxygen vacancies in amorphous InGaZnO₄ (cooled at 3 K/ps), from site to site", "method": "Plane-wave PAW DFT in our DFT code, at the one k-point (¼, ¼, ¼) and at the film's own fixed lattice. r²SCAN found the structures, with the middle of a smooth cutoff at 330 eV in the searches and then at 540 eV. HSE06, DD-PBE0 and HISS are single points at those structures, at 510 eV. DD-PBE0 has 1/ε∞ = 0.275 of exact exchange, by the film's calculated ε∞, and HISS is a double range-separated hybrid. An even number of electrons was relaxed without spin, and then tested for a lower magnetic state in r²SCAN, but in the hybrids only at saddles with a narrow gap. \"HSE06, relaxed\" is no single point, but has each structure converged again in HSE06. At each charge DFT relaxed starting structures about the site, and for a full shell that stayed there a learned potential proposed more. The lowest form at the site was taken, which needn't be the lowest in the cell. Where hops were searched, it then settled, step by step, into any lower minimum that it reaches with its electrons kept, either over less than 0.2 eV or, if that minimum is no hop away, by a way no higher than its lowest hop. Values are for the settled form unless they say otherwise. A vacancy lies at that O site of the perfect film which is left over when all O are matched to those by the least movement, so it can move while trapped electrons stay on some of the same metals. An ionised one often settles at another site, and its main level then includes that move. Annealing, which wasn't done, would let an ionised one find lower sites and the glass close up further about it, and so raise its levels. A formation energy has the Fermi level at the conduction edge, counts O from ½O₂ and H from ½H₂ at rest, and has Kumagai and Oba's correction for a charge's images. A level (q/q′) is the Fermi level at which those charges tie. Levels are counted from the same method's conduction edge in the perfect cell, with its atoms at rest, so a negative one is in the gap and a positive one in the band. That edge is at Γ, from a 2×2×2 mesh. Electrons that spread over more than a quarter of the atoms are the band's, and give no value. Atoms' shares and charges, lengths and harmonic wavenumbers are r²SCAN's. A free energy adds the ideal gas and three modes for each atom that comes or goes, and no other change in the film's vibrations or edges. To see whether the glass itself had relaxed, each full shell's form was undone, with any missing O put back in the best of up to 25 holes. A form one hop away wasn't, and may include such a gain. It's the end of one of the lowest few hops, and others may end lower. In, Ga and Zn count as bonded to O within 2.65, 2.35 and 2.5 Å, and to H within 2.45, 2.2 and 2.25. A bond to O is broken or made if it passes that by 0.15 Å on both sides. Coordinates are in Å from the O, the vacant site, the H or the middle of two H.", "film's_making": "The film is modelled by 8 cubic, periodic and stoichiometric cells of 168 atoms, with no surface and no hydrogen of their own. A learned potential cooled each from a melt, at 3 K/ps from 1,900 to 700 K, at no pressure. r²SCAN relaxed the cells to zero pressure, though a cube keeps a shear stress of about 1 GPa, and aged them: it put a vacancy (neutral, and +2) or a proton at each O, or a hydride beside each metal atom, relaxed, undid that and relaxed again, and kept any form that was over 0.04 eV lower with no O–O or metal–metal bond. A wider search can still find lower ones. A sputtered or ALD film isn't made so, and its structure may differ.", "known_errors": "At 34 sites r²SCAN's search was repeated with twice the effort and another seed. Of their 60 forms, 49 kept their energy within 0.05 eV. Seven came out lower, by up to 0.4 eV (about 30% of r²SCAN's gap), and four higher, by up to 0.75. Forms in five compositions were relaxed again in cells eight times as large, in r²SCAN at the lower cutoff and with no new search. Some bare vacancies then gave their electrons to the band, and fell by 0.4 to 1.5 eV (30% of r²SCAN's gap or more), so the small cell can hold forms that a film wouldn't. They were all three neutral ones whose filled level lay within 0.3 eV of the conduction edge, three of 13 from there to 0.7, and seven of nine at +1 within 0.6, but none of 13 deeper forms. With electrons kept at the defect, 39 levels moved by 0.05 eV (root mean square; 4% of that gap), and 81 formation energies by 0.06, but 20 others, in which more than five atoms move over 0.5 Å, by 0.18 (15%). At the same structures, 16 r²SCAN levels differed in VASP by 0.04 eV, and 40 formation energies by 0.07 (root mean squares; 3 and 5% of the gap). From each method's conduction edge, 29 levels lay on average 0.57 eV higher in r²SCAN than in the RPA with G₀W₀'s edge, and 0.40 higher in HSE06 (19 and 14% of G₀W₀'s gap). DD-PBE0's and HISS's differed from the RPA's by 2 and 5% of it (root mean squares), though their gaps are 17% wider. Where the ionised vacancy barely stays at its site, how far it settles depends on the search. ", "lab_check": "We found no measured thermodynamic level or formation energy of this defect in an amorphous film, so those and their trends with composition are unchecked. In crystalline ZnO, each method makes the vacancy deep, with no stable +1 charge, as is observed. Its filled level's depth there was 32% (1.0 eV) less than its absorption peak's energy in HSE06, which misses our bar of 0.8 eV, and 9 to 11% less in DD-PBE0 and HISS. With no bar set, 53 neutral vacancies' filled levels in amorphous InGaZnO₄ were compared with the mean optical depths of states in two sorts of transistor, which were put down to vacancies only by comparison with DFT. On average HSE06's were 17 and 31% too shallow, DD-PBE0's 36 and 13% too deep, and HISS's within 15%. HSE06's gap of amorphous InGaZnO₄ is 21% under measured ones, and DD-PBE0's and HISS's are 8 to 9% over.", "cell": {"atoms": "In24 Ga24 Zn24 O96", "side_Å": 12.9, "film's_density_g/cm³": 5.88}, "site": "cell 7, site 105 (In2Ga), an O that was chosen at random, apart from its cell's others", "that_O_in_the_perfect_film": {"its_metals_(and_how_many_O_each_has)": "Ga at 1.80 Å (4 O), In at 2.07 Å (5 O), In at 2.16 Å (6 O)", "Bader_charge_e": -1.3, "electron's_potential_energy_over_the_mean_at_O_eV": 0.09, "atoms_within_3.5_Å_xyz": "O 0.00 0.00 0.00; Ga -1.65 -0.65 0.31; In 0.44 1.79 0.92; In 1.85 -0.49 -1.01; O 1.27 1.42 -1.92; O 2.49 1.03 0.61; O -1.90 -2.11 -0.76; O -2.00 -0.60 2.09; O 0.92 -1.86 -2.28; O -3.02 0.42 -0.46; O 0.66 1.00 2.91; O -1.49 2.56 1.23; Zn 2.22 -0.15 2.31; Zn -0.98 -1.91 -2.47; O 1.82 -1.95 1.95; O -1.24 0.10 -3.18; Ga -0.14 1.64 -3.01"}, "cell's_gap_eV": {"r²SCAN": 1.55, "HSE06": 2.64, "DD-PBE0": 3.58, "HISS": 3.56, "HSE06, relaxed": 2.7}, "calculated_static_permittivity_in_the_correction": 12.8, "charges": [{"charge": "+2", "starting_structures": "29, of which 3 went to another place or bonding", "has_settled_at_another_O_site": {"its_metals_(and_how_many_O_each_has)": "Ga at 1.82 Å (4 O), Zn at 1.90 Å (4 O), Zn at 1.94 Å (4 O)", "Bader_charge_e": -1.3, "electron's_potential_energy_over_the_mean_at_O_eV": 0.43}, "from_the_chosen_site_Å": 3.94, "film's_change": {"furthest_move": "O by 3.73 Å", "move_over_0.5_Å": "5 O, 1 Ga and 1 Zn", "bonds_broken": "1 In–O, 1 Ga–O and 4 Zn–O", "bonds_made": "2 In–O, 3 Ga–O and 3 Zn–O"}, "atoms_within_3.5_Å_xyz": "Zn 0.70 0.62 1.94; O -0.33 -0.95 2.38; O 2.03 1.62 0.99; O 0.77 -2.69 -0.26; O -1.61 1.62 -1.74; Zn -0.39 -2.61 1.27; Zn 2.52 -1.75 -0.26; Ga -2.97 0.56 -1.14; O -2.49 -1.06 -1.79; Zn -2.54 -0.85 1.90; O -3.20 0.46 0.65; O 2.97 -0.91 1.48; Ga -1.38 3.09 -0.70; O 2.70 -0.87 -1.98", "formation_energy_eV": {"r²SCAN": 2.67, "HSE06": 2.86, "DD-PBE0": 3.7, "HISS": 3.92, "HSE06, relaxed": 2.92}, "of_which_the_images'_correction_in_r²SCAN_eV": 0.37, "formation_energy_at_the_chosen_site,_before_it_settles_eV": {"r²SCAN": 4.28, "HSE06": 4.52, "DD-PBE0": 5.37, "HISS": 5.62, "HSE06, relaxed": 4.58}}, {"charge": "+1", "starting_structures": "3, of which 1 gave electrons to the conduction band", "trapped_electrons": {"of_the_highest_filled_level": "Ga with 3 O has 25% (and gains 0.47 e), In with 5 O has 13% (and gains 0.24 e)", "closest_of_those_metals": "Ga–In at 2.93 Å, against 3.27 in the perfect film"}, "film's_change": {"furthest_move": "O by 0.47 Å", "bonds_made": "1 In–O and 1 Zn–O"}, "trapped_electrons'_Kohn–Sham_level_eV": {"r²SCAN": -1.31, "HSE06": -2.02, "DD-PBE0": -2.9, "HISS": -2.73, "HSE06, relaxed": -1.97}, "formation_energy_eV": {"r²SCAN": 4.12, "HSE06": 4.18, "DD-PBE0": 4.64, "HISS": 4.95, "HSE06, relaxed": 4.22}, "of_which_the_images'_correction_in_r²SCAN_eV": 0.13}, {"charge": "0", "starting_structures": "28, of which 5 gave electrons to the conduction band", "trapped_electrons": {"of_the_highest_filled_level": "Ga with 3 O has 22% (and gains 0.68 e), In with 5 O has 15% (and gains 0.47 e)", "closest_of_those_metals": "Ga–In at 2.62 Å, against 3.27 in the perfect film"}, "film's_change": {"furthest_move": "In by 0.36 Å", "bonds_made": "1 Zn–O"}, "atoms_within_3.5_Å_xyz": "Ga -1.45 -0.39 0.31; In 0.23 1.59 0.71; In 2.07 -0.48 -1.15; O 1.10 1.39 -1.77; O 2.36 0.89 0.53; O -1.68 -1.94 -0.66; O -1.97 -0.57 2.09; O 0.96 -1.81 -2.26; O 0.63 1.02 2.85; O -3.04 0.46 -0.44; Zn 2.17 -0.15 2.29; Zn -0.95 -1.85 -2.46; O 1.81 -1.98 1.95; O -1.55 2.73 1.18; O -1.27 0.10 -3.18; Ga -0.19 1.66 -3.01", "trapped_electrons'_Kohn–Sham_level_eV": {"r²SCAN": -1.04, "HSE06": -1.72, "DD-PBE0": -2.58, "HISS": -2.33, "HSE06, relaxed": -1.76}, "formation_energy_eV": {"r²SCAN": 3.35, "HSE06": 3.11, "DD-PBE0": 3.15, "HISS": 3.47, "HSE06, relaxed": 3.1}}], "level_(+2/0)_from_the_conduction_edge_eV": {"r²SCAN": 0.34, "HSE06": 0.12, "DD-PBE0": -0.27, "HISS": -0.22, "HSE06, relaxed": 0.09}, "stable_charge_at_the_conduction_edge,_before_any_hop": {"r²SCAN": "+2", "HSE06": "+2", "DD-PBE0": "0", "HISS": "0", "HSE06, relaxed": "+2"}, "those_methods_agree_on_it": false, "levels_with_every_charge_at_the_chosen_site_eV": {"(+2/0)": {"r²SCAN": -0.46, "HSE06": -0.71, "DD-PBE0": -1.11, "HISS": -1.07, "HSE06, relaxed": -0.74}, "(+2/+1)": {"r²SCAN": -0.16, "HSE06": -0.33, "DD-PBE0": -0.73, "HISS": -0.68, "HSE06, relaxed": -0.36}, "(+1/0)": {"r²SCAN": -0.77, "HSE06": -1.08, "DD-PBE0": -1.49, "HISS": -1.47, "HSE06, relaxed": -1.12}}, "correlation_energy_U_there,_the_second_electron's_level_less_the_first's_eV": {"r²SCAN": -0.61, "HSE06": -0.74, "DD-PBE0": -0.75, "HISS": -0.8, "HSE06, relaxed": -0.75}, "notes": ["At charge +2, the film doesn't go back once the defect is undone, but in r²SCAN stays 0.51 eV over where it began."], "note_on_the_runs": "A run of rough relaxations has up to four, with the time of all and the steps of the longest.", "run_times": ["rough r²SCAN relaxations of a search, in our DFT code, 41 runs (167 to 168 atoms): 74 to 692 s each on 8 vCPUs (AMD EPYC, Intel Xeon).", "relaxations with a learned potential, and not DFT, 2 runs (167 atoms): 5 to 6 s each on one shared H100.", "rough r²SCAN relaxations of a search, in our DFT code, 8 runs (167 to 168 atoms): 129 to 1,257 s each on 4 vCPUs (AMD EPYC, AMD EPYC 9755, Intel Xeon).", "r²SCAN relaxation and single point, in our DFT code, 6 runs (167 to 168 atoms): 137 to 675 s each on 8 vCPUs (AMD EPYC, Intel Xeon).", "single points in HSE06, DD-PBE0, HISS, with the search for lower states, in our DFT code (167 atoms): 38 s on one H100.", "HSE06 relaxation and single point, in our DFT code, 2 runs (167 atoms): 22 to 69 s each on one H100.", "single points in HSE06, DD-PBE0, HISS, with the search for lower states, in our DFT code, 4 runs (167 to 168 atoms): 37 to 175 s each on one H200.", "HSE06 relaxation and single point, in our DFT code, 3 runs (167 to 168 atoms): 21 to 33 s each on one H200.", "the molecule O₂ in each method, in our DFT code (2 atoms): 256 s on 8 vCPUs (AMD EPYC).", "r²SCAN force constants by finite differences, in our DFT code (168 atoms): 210 s on 8 vCPUs (AMD EPYC).", "single points in r²SCAN, HSE06, DD-PBE0, HISS, with the search for lower states, in our DFT code (168 atoms): 124 s on one H200.", "single points in HSE06, with the search for lower states, in our DFT code (168 atoms): 36 s on one H200."]}